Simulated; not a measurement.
{"property": "adsorption energy", "adsorbate": "O2", "adsorbate_name": "oxygen", "adsorbate_formula": "O2", "surface": "bare Ti(0001)", "series": ["Adsorption of light diatomic gases on bare Ti(0001), changing the molecule", "Adsorption of oxidants on bare Ti(0001), changing the oxidant", "Adsorption of O2 on the close-packed faces of bare metals, changing the metal"], "definition": "The energy of the slab with one adsorbate, less those of the relaxed clean slab and the free adsorbate, so that a negative one means binding. It has no zero-point, thermal or spin–orbit term.", "method": "Plane-wave PAW DFT, with a dipole correction and Gaussian smearing of 0.2 eV, extrapolated to none. r²SCAN+rVV10 relaxed the slabs at a cutoff of 570 eV with a shifted 2×2 mesh, and their energies are single points with a Γ-centred 3×3 mesh. rev-vdW-DF2, vdW-DF2 and RPBE each relaxed the lowest structure and its references again, with no search of its own (so a looser form may be lower in it) and with the slab scaled to its own lattice, at 510 eV (570 for vdW-DF2). The free adsorbate is in a box, at Γ with 0.01 eV of smearing. The DFT code's cutoffs are the middle of a smooth edge, and its single points have its search for lower electronic states. Its runs with the adsorbate are spin-polarised, with a free moment.", "slab": "The slab was cut from the bulk crystal, with 4 atomic layers. The lowest 2 are held at the bulk's places. Its cell has 64 Ti, and one adsorbate on one side, which is 0.84 per nm².", "search": "The learned potential PET-MAD with D3 and another learned potential proposed poses from 208 starts and 24 further moves. DFT took a few steps in 6 trials, and went on to relax 2. The search was for the whole molecule, and didn't look for its reactions, whose products may lie much lower. Starts were put in contact, so a barrier may lie between the gas and a structure here.", "known_errors": "Against 21 measured energies of atoms, CH₃, CO and NO on late transition metals, most at a higher coverage than ours, r²SCAN+rVV10 failed our check. It missed them by 0.55 eV on average (23% of their mean), always binding too strongly, and changes between like cases by 0.14 eV (38%). The other methods' errors in the energies were 20% in rev-vdW-DF2, 8% in vdW-DF2 and 8% in RPBE. For CO and NO alone r²SCAN+rVV10's error was 51%, and it put CO on another site on 4 of 5 metals where it is measured on top. Against the RPA on its own structures, on Cu, Ru, Mo and TiN, r²SCAN+rVV10 bound molecules more strongly by 0.42 eV on average (44%, in 38 cases), and atoms and radicals by 0.45 eV (12%, in 17). rev-vdW-DF2 did so by 21% and 13%. In 70 random cases, two searches that were at least as thorough as this one differed by over 0.05 eV in five (by up to 1.2 eV, or about 50%), and in a sixth only one of them found a minimum with the molecule whole. So a lower structure is missed in a few per cent or more. In 25 cases, 1.3 to 2 times the area moved the energy by 0.02 eV on average (1%), and 0.19 at most. On ten metallic faces two more held layers moved CO's and O's energies by 0.06 eV on average (2%), and by 0.13 at most.", "notes": ["This slab's lowest state is magnetic in r²SCAN+rVV10, and more weakly so in RPBE, which wasn't checked against a measurement.", "That magnetism lowers the clean slab by 3.4 eV in r²SCAN+rVV10, which is probably much exaggerated."], "doubts": ["Some of these results are doubtful; see the notes after them."], "outcome": "No start stayed whole when DFT relaxed it, even one that began with no bond to the surface, so there is no value for the whole adsorbate. The rest is for the lowest product of those starts or of the same at other sites, which needn't be the lowest that there is.", "energy_of_that_product_eV": {"r²SCAN+rVV10": -12.13, "rev-vdW-DF2": -12.03, "vdW-DF2": -12.09, "RPBE": -11.01}, "agreement": "The 4 functionals agree on the sign. They span 1.12 eV, or 9% of r²SCAN+rVV10's value.", "in_r²SCAN+rVV10": {"geometry": {"about": "A bond here is a distance within 0.4 Å of the sum of two covalent radii, or 0.3 Å with H.", "binding": "It is split into 2 × O (bonded to the surface's Ti). Within the adsorbate 1 O–O bond opened.", "bonds_to_the_surface": {"adsorbate O to surface Ti": {"ang": [1.92, 1.92, 1.92, 1.92, 1.93, 1.93], "bond_index_ICOBI": [0.62, 0.62, 0.62, 0.62, 0.6, 0.6]}}, "height_of_its_lowest_O_over_the_outermost_Ti_ang": 1.08, "largest_move_in_the_slab_but_for_H_ang": {"Ti": 0.27}, "shortest_distance_to_its_periodic_images_ang": 8.65}, "rVV10's_term_within_the_whole_eV": -0.16, "bader_charges_e": {"warning": "Some basins in these runs were ill defined or lay off the nuclei, so these charges are less sure than usual.", "net_on_the_adsorbate's_atoms": -2.55, "at_its_closest_bonds_before_and_after": {"adsorbate O": [0.0, -1.28], "surface Ti": [-0.14, 0.43]}}, "dipole_of_the_free_adsorbate_debye": 0.0, "work_function_clean_and_covered_eV": [4.06, 4.14], "d_band_centre_of_the_clean_site_from_the_fermi_level_eV": {"Ti": 1.1}, "moments_muB": {"free_adsorbate": 2.0, "clean_slab": 0.57, "slab_with_the_adsorbate": 4.24, "of_which_on_the_adsorbate_by_hirshfeld": -0.02, "sum_of_the_slab's_atoms'_sizes_clean_and_covered": [64.8, 56.3]}, "other_relaxed_structures": [{"binding": "It is split into 2 × O (bonded to the surface's Ti). Within the adsorbate 1 O–O bond opened.", "energy_from_the_same_zero_eV": -11.47}], "structure": {"about": "In Å, from the slab's nearest atom, with z along the outward normal.", "cell_ang": [[11.71, 0.0, 0.0], [-5.855, 10.141, 0.0], [0.0, 0.0, 24.0]], "adsorbate": ["O -4.42 -0.90 1.01", "O -1.36 -0.90 1.01"], "nearest_atoms_of_the_slab": ["Ti 0.00 0.00 0.00", "Ti -5.78 0.00 0.00", "Ti -2.89 -0.08 0.18", "Ti -1.39 -2.52 -0.04", "Ti -4.40 -2.52 -0.04", "Ti -7.32 -2.54 -0.16", "Ti 1.54 -2.54 -0.16", "Ti 0.04 -1.66 -2.28", "Ti -5.81 -1.67 -2.29", "Ti -1.45 2.57 -0.17", "Ti -4.33 2.57 -0.17", "Ti -2.89 -1.68 -2.25", "Ti -1.46 0.80 -2.25", "Ti -4.31 0.81 -2.25"]}}, "as_the_other_functionals_relaxed_it": {"rev-vdW-DF2": {"lattice_longer_by_percent": -0.4, "bond_from_its_O_to_Ti_ang": 1.92}, "vdW-DF2": {"lattice_longer_by_percent": 1.6, "bond_from_its_O_to_Ti_ang": 1.94}, "RPBE": {"lattice_longer_by_percent": 1.4, "bond_from_its_O_to_Ti_ang": 1.94}}, "orbital_levels_from_the_vacuum_eV": {"about": "An empty level within 1.2 eV of the vacuum is left out.", "r²SCAN+rVV10": {"free_adsorbate": {"highest_filled": -7.38, "lowest_empty": -3.94}}}, "notes_on_the_results": {"doubts": ["In rev-vdW-DF2, the DFT code gave the warning unconfirmed_state for the slab with the adsorbate.", "In rev-vdW-DF2, the DFT code gave the warning unconfirmed_state for the clean slab."]}, "runs_below": "They are those on the slab with its adsorbate, and any that ran out of memory. The references' had like inputs, and are left out with their warnings. The first steps were stopped after six on purpose, which the DFT code can call a failure.", "run_times": ["relaxations with a learned potential, and not DFT (66 atoms): 17 s on one shared H100.", "search for poses with the learned potential PET-MAD-S 1.6.0 and D3 (66 atoms): 376 s on 16 vCPUs (AMD EPYC).", "r²SCAN+rVV10 first steps from several poses in the DFT code, 2 runs (66 atoms): 927 to 1,441 s each on 8 vCPUs (AMD EPYC).", "r²SCAN+rVV10 relaxation, 2 runs (66 atoms): 319 to 1,353 s each on 8 vCPUs (AMD EPYC, Intel Xeon).", "r²SCAN+rVV10 single point, 2 runs (66 atoms): 981 to 1,180 s each on 16 vCPUs (AMD EPYC, Intel Xeon).", "rev-vdW-DF2 relaxation (66 atoms): 593 s on 8 vCPUs (Intel Xeon).", "rev-vdW-DF2 single point (66 atoms): 1,014 s on 16 vCPUs (AMD EPYC).", "vdW-DF2 relaxation (66 atoms): 742 s on 8 vCPUs (AMD EPYC).", "vdW-DF2 single point (66 atoms): 790 s on 16 vCPUs (AMD EPYC).", "RPBE relaxation (66 atoms): 275 s on 8 vCPUs (Intel Xeon).", "RPBE single point (66 atoms): 410 s on 16 vCPUs (AMD EPYC)."]}